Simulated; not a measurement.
{"material": "amorphous SiO₂/largely crystalline HfO₂ with an oxide layer of 75% Na and 25% Ti", "family": "dipole layers between amorphous silica and largely crystalline hafnia", "design": {"dopant": "Ti", "codopant": "Na", "share": 75}, "added_cations_1e14_per_cm2": {"Na": 5.44, "Ti": 1.81}, "method": "Learned potentials made this structure. NEP89 quenched the two films, and PET-MAD relaxed them, and then, with every mass set to 25 u, melted the middle of the stack at 5000 K, held it at 3200 K for 4.5 ps, cooled it to 1400 K in 9 ps and then to 100 K, and relaxed it. r²SCAN at 500 eV (PAW, Γ point, dipole correction) then relaxed it for up to 12 steps, towards 0.12 eV/Å. Atoms tagged 0 stayed where the potentials put them, and those tagged 2 moved as one body. The undoped stacks' and crystalline oxides' values were calculated beforehand in the DFT code, with the same PAW files. A threshold shift is the vacuum step of a blank, which is the same stack with a layer of HfO₂, less this stack's.", "check_against_measurements": "This method missed its check: for six elements, differences between mean shifts were 0.32 V off, where 0.25 was allowed and predicting no change gives 0.44. That supports a large change's direction, and not its size. The other quantities are unchecked. No measured shift was compared for Na. Measured with Ti alone, in other stacks: about +0.25 V for 1 nm of its oxide (Maeng et al., Applied Physics Letters 96, 082905, 2010).", "limits": "There is no silicon channel, gate metal or fixed charge, and the layer was put at the interface by hand. The potentials have no explicit long-range electrostatics. PET-MAD's energies favour large dipoles more than r²SCAN's do, so it probably exaggerates differences between layers. The slab's free faces can set its gap. The melt's height is fixed by an assumed volume for each oxide, which the added thickness mostly repeats.", "note": "This is one small glass. Its step scatters from glass to glass by 0.6 to 1.2 V, depending on the layer, so only the mean of many is a prediction. A state's shares are as the DFT code divides it among the atoms, and another division would give other shares.", "zero_of_the_shifts": "The blank only adds HfO₂ to HfO₂, which should shift nothing, yet its vacuum step lies 0.26 ± 0.05 V from that of the stack with no layer, for an unknown cause. So the zero of these shifts is unsure by about that much, and those from the blank were mostly more negative than the measured ones.", "threshold_shift_of_all_cells_V": {"mean": -1.309, "standard_error": 0.075, "cells": 128, "mean_from_the_stack_with_no_layer": -1.045}, "r2SCAN": {"vacuum_step_hafnia_less_silica_eV": 0.034, "slab_gap_eV": 3.211, "highest_filled_state_shares": {"Si": 0.0, "O": 0.95, "Hf": 0.05, "Na": 0.0, "Ti": 0.0}, "lowest_empty_state_shares": {"Si": 0.0, "O": 0.2, "Hf": 0.04, "Na": 0.0, "Ti": 0.76}, "threshold_shift_V": -1.866, "largest_force_left_eV_per_angstrom": 0.065, "dopants": {"Na": {"effective_coordination_number": 4.25, "oxygen_bond_angstrom": 2.381, "share_of_its_oxygens_on_Si": 0.88, "share_of_its_oxygens_on_Hf": 0.38}, "Ti": {"effective_coordination_number": 4.62, "oxygen_bond_angstrom": 1.879, "share_of_its_oxygens_on_Si": 0.25, "share_of_its_oxygens_on_Hf": 0.75}}, "Si_O_Si_bridges": 41, "oxygens_on_one_Si": 14, "O_O_bonds": 0}, "structure_from_the_learned_potentials": {"cell_angstrom": [10.5, 10.5, 29.0], "elements": "Si O O O O Si O Si O O O O O O O O Si O O O O Si Si O Si Si Si Si O O O O O O O O O Si O O O Si Si O O O Si O Si Si Si Si O O Si O O O O O O O Si Si O O Si Si O Si O O Hf O O O Hf O O Hf O Hf Hf Hf O O O Hf Hf Hf O O O O O O O O O O O Hf O Hf Hf O O O Hf Hf O Hf O Hf O O O O O Hf Hf O O O O O Hf O O O O Hf Hf O Hf O O O O O O O Hf Hf Na Na Na O Ti O O Ti O Na Na Na O O O", "tags": "111110011001101000000000011101110111111111001001100110110110101100000001212111111121211212121212122122221121111111212222212221112212211122221222111111111111111", "positions_angstrom": [[4.916, 9.392, 14.649], [4.135, 4.892, 10.983], [9.558, 1.659, 14.548], [2.458, 7.366, 13.561], [4.276, 0.282, 10.677], [8.188, 0.898, 7.127], [1.486, 5.811, 5.478], [4.366, 0.748, 12.238], [0.205, 7.747, 12.228], [5.612, 6.841, 7.475], [10.018, 4.666, 8.738], [5.429, 1.926, 12.446], [2.236, 3.105, 10.896], [2.063, 1.444, 8.098], [8.896, 9.055, 10.621], [3.98, 1.221, 6.15], [5.26, 0.381, 6.72], [0.76, 6.857, 7.794], [5.217, 0.581, 8.321], [10.128, 4.132, 6.231], [8.543, 2.496, 7.454], [6.962, 6.324, 8.273], [1.515, 7.2, 6.387], [6.756, 0.891, 6.315], [4.861, 9.972, 9.429], [1.058, 6.632, 13.172], [6.719, 2.858, 12.804], [9.484, 1.287, 12.992], [9.312, 0.175, 6.153], [2.833, 1.193, 12.594], [6.407, 5.73, 9.706], [1.685, 5.256, 12.43], [3.102, 7.544, 6.601], [3.511, 9.544, 15.419], [2.865, 0.849, 17.818], [4.829, 9.98, 13.115], [6.281, 9.373, 10.051], [1.681, 1.67, 11.485], [1.744, 0.392, 10.446], [10.285, 1.601, 9.449], [5.794, 3.151, 9.598], [6.572, 9.855, 16.955], [1.259, 4.335, 6.192], [4.125, 8.691, 8.736], [1.767, 5.618, 9.971], [7.865, 5.227, 7.408], [2.407, 1.551, 6.468], [1.408, 8.158, 15.709], [9.306, 8.638, 12.161], [0.943, 5.465, 8.615], [9.067, 4.085, 7.486], [7.795, 9.14, 9.447], [8.192, 9.851, 17.091], [0.387, 9.993, 8.017], [0.19, 1.778, 15.745], [6.226, 10.054, 15.363], [1.448, 0.438, 5.772], [6.606, 4.199, 11.865], [4.199, 5.154, 15.075], [7.754, 7.709, 8.706], [0.296, 1.899, 12.269], [8.077, 10.421, 8.472], [5.7, 4.44, 10.479], [2.497, 4.731, 11.129], [0.643, 8.482, 5.835], [5.111, 9.277, 6.396], [0.287, 9.986, 6.394], [4.492, 8.036, 7.279], [2.027, 2.975, 5.734], [0.948, 0.635, 9.018], [1.867, 4.512, 7.695], [6.724, 5.65, 15.932], [8.479, 9.732, 21.983], [3.102, 2.686, 19.845], [4.598, 9.725, 23.47], [5.558, 2.418, 19.561], [1.792, 0.96, 19.575], [9.616, 10.149, 12.871], [4.24, 2.717, 15.855], [3.316, 7.212, 15.386], [5.816, 6.209, 19.092], [4.325, 2.26, 17.887], [0.645, 0.971, 23.08], [1.886, 9.504, 17.18], [7.364, 0.983, 21.7], [8.11, 2.802, 19.84], [0.551, 8.077, 17.986], [5.896, 0.978, 23.094], [9.35, 9.109, 18.569], [3.236, 6.216, 21.989], [0.435, 10.477, 18.56], [1.79, 9.718, 23.508], [0.401, 5.099, 18.19], [4.599, 6.22, 23.471], [8.05, 4.879, 18.385], [1.791, 6.216, 23.508], [3.098, 6.156, 19.837], [7.044, 6.232, 23.522], [1.794, 2.717, 23.507], [0.084, 6.204, 14.384], [4.649, 4.476, 21.506], [0.647, 7.969, 23.085], [4.645, 0.973, 21.508], [0.646, 4.468, 23.084], [2.009, 4.489, 19.341], [5.475, 9.451, 19.728], [4.602, 2.728, 23.463], [5.755, 3.808, 17.546], [7.366, 6.707, 17.619], [0.323, 6.643, 16.542], [8.476, 7.443, 19.086], [6.404, 0.582, 19.818], [2.829, 9.746, 19.906], [9.583, 3.49, 18.567], [9.892, 0.983, 21.496], [0.66, 2.848, 19.582], [9.896, 7.977, 21.501], [4.649, 7.968, 21.511], [9.849, 9.732, 23.454], [5.895, 4.478, 23.096], [8.482, 6.232, 21.989], [3.379, 7.97, 17.513], [7.367, 7.98, 21.703], [7.045, 2.729, 23.516], [7.041, 9.73, 23.513], [9.834, 2.383, 16.99], [4.478, 7.804, 19.202], [8.216, 10.119, 19.882], [2.118, 0.968, 21.692], [9.85, 6.226, 23.462], [5.951, 0.66, 17.73], [8.48, 2.733, 21.985], [3.235, 9.719, 21.991], [0.82, 0.293, 15.884], [6.455, 4.215, 19.435], [2.079, 5.664, 16.075], [9.893, 4.48, 21.5], [2.122, 7.967, 21.699], [7.366, 4.485, 21.705], [2.118, 4.468, 21.694], [8.905, 7.17, 16.372], [9.852, 2.728, 23.456], [5.898, 7.976, 23.098], [3.234, 2.72, 21.986], [8.219, 2.181, 9.95], [5.991, 7.792, 12.304], [3.81, 2.472, 9.132], [1.339, 2.886, 15.345], [5.719, 4.231, 15.65], [8.091, 1.965, 12.4], [6.072, 8.368, 17.444], [2.771, 3.933, 15.813], [2.924, 3.831, 17.674], [8.75, 9.216, 14.977], [8.288, 6.113, 14.282], [1.699, 9.726, 13.896], [8.13, 7.984, 12.983], [6.726, 3.334, 14.33], [5.097, 7.795, 14.501]]}, "structure_after_r2SCAN": {"cell_angstrom": [10.5, 10.5, 29.0], "elements": "Si O O O O Si O Si O O O O O O O O Si O O O O Si Si O Si Si Si Si O O O O O O O O O Si O O O Si Si O O O Si O Si Si Si Si O O Si O O O O O O O Si Si O O Si Si O Si O O Hf O O O Hf O O Hf O Hf Hf Hf O O O Hf Hf Hf O O O O O O O O O O O Hf O Hf Hf O O O Hf Hf O Hf O Hf O O O O O Hf Hf O O O O O Hf O O O O Hf Hf O Hf O O O O O O O Hf Hf Na Na Na O Ti O O Ti O Na Na Na O O O", "tags": "111110011001101000000000011101110111111111001001100110110110101100000001212111111121211212121212122122221121111111212222212221112212211122221222111111111111111", "positions_angstrom": [[4.946, 9.38, 14.6], [4.153, 4.85, 10.944], [9.573, 1.637, 14.516], [2.481, 7.375, 13.516], [4.259, 0.293, 10.654], [8.188, 0.898, 7.127], [1.486, 5.811, 5.478], [4.361, 0.742, 12.222], [0.233, 7.735, 12.164], [5.612, 6.841, 7.475], [10.018, 4.666, 8.738], [5.408, 1.938, 12.401], [2.24, 3.087, 10.882], [2.063, 1.444, 8.098], [8.921, 9.057, 10.588], [3.98, 1.221, 6.15], [5.26, 0.381, 6.72], [0.76, 6.857, 7.794], [5.217, 0.581, 8.321], [10.128, 4.132, 6.231], [8.543, 2.496, 7.454], [6.962, 6.324, 8.273], [1.515, 7.2, 6.387], [6.756, 0.891, 6.315], [4.861, 9.972, 9.429], [1.088, 6.636, 13.132], [6.725, 2.826, 12.778], [9.483, 1.255, 12.97], [9.312, 0.175, 6.153], [2.825, 1.172, 12.584], [6.414, 5.727, 9.699], [1.714, 5.247, 12.406], [3.102, 7.544, 6.601], [3.549, 9.548, 15.372], [2.893, 0.861, 17.77], [4.85, 9.965, 13.062], [6.282, 9.375, 10.045], [1.678, 1.658, 11.481], [1.725, 0.379, 10.44], [10.285, 1.615, 9.41], [5.829, 3.147, 9.539], [6.601, 9.861, 16.889], [1.259, 4.335, 6.192], [4.125, 8.691, 8.736], [1.786, 5.609, 9.956], [7.865, 5.227, 7.408], [2.407, 1.551, 6.468], [1.447, 8.159, 15.676], [9.332, 8.616, 12.121], [0.943, 5.465, 8.615], [9.067, 4.085, 7.486], [7.797, 9.14, 9.445], [8.222, 9.861, 17.023], [0.387, 9.993, 8.017], [0.224, 1.767, 15.696], [6.262, 10.048, 15.291], [1.448, 0.438, 5.772], [6.637, 4.162, 11.822], [4.224, 5.154, 15.036], [7.754, 7.709, 8.706], [0.28, 1.883, 12.23], [8.077, 10.421, 8.472], [5.724, 4.415, 10.45], [2.515, 4.712, 11.111], [0.643, 8.482, 5.835], [5.111, 9.277, 6.396], [0.287, 9.986, 6.394], [4.492, 8.036, 7.279], [2.027, 2.975, 5.734], [0.948, 0.635, 9.018], [1.867, 4.512, 7.695], [6.754, 5.647, 15.858], [8.52, 9.743, 21.91], [3.132, 2.7, 19.773], [4.639, 9.736, 23.396], [5.592, 2.436, 19.492], [1.814, 0.979, 19.518], [9.625, 10.122, 12.842], [4.251, 2.718, 15.798], [3.342, 7.21, 15.356], [5.842, 6.218, 19.033], [4.344, 2.272, 17.827], [0.685, 0.982, 23.007], [1.926, 9.503, 17.162], [7.405, 0.994, 21.626], [8.143, 2.804, 19.772], [0.578, 8.077, 17.941], [5.937, 0.989, 23.02], [9.377, 9.122, 18.506], [3.277, 6.227, 21.916], [0.465, 10.484, 18.51], [1.83, 9.729, 23.434], [0.42, 5.109, 18.138], [4.639, 6.231, 23.397], [8.068, 4.878, 18.31], [1.832, 6.227, 23.434], [3.132, 6.161, 19.766], [7.085, 6.243, 23.448], [1.834, 2.728, 23.433], [0.108, 6.212, 14.333], [4.689, 4.487, 21.432], [0.688, 7.98, 23.011], [4.686, 0.984, 21.435], [0.686, 4.48, 23.01], [2.032, 4.5, 19.279], [5.526, 9.47, 19.662], [4.642, 2.739, 23.389], [5.744, 3.85, 17.499], [7.388, 6.702, 17.559], [0.347, 6.65, 16.5], [8.492, 7.457, 19.012], [6.447, 0.605, 19.75], [2.851, 9.743, 19.824], [9.612, 3.5, 18.503], [9.932, 0.994, 21.423], [0.684, 2.861, 19.521], [9.937, 7.988, 21.427], [4.69, 7.979, 21.438], [9.89, 9.743, 23.381], [5.936, 4.489, 23.022], [8.523, 6.243, 21.915], [3.416, 7.968, 17.454], [7.408, 7.991, 21.63], [7.085, 2.74, 23.442], [7.082, 9.74, 23.439], [9.875, 2.387, 16.936], [4.518, 7.819, 19.145], [8.256, 10.129, 19.813], [2.159, 0.979, 21.619], [9.891, 6.237, 23.388], [5.976, 0.667, 17.659], [8.521, 2.744, 21.911], [3.275, 9.73, 21.917], [0.863, 0.29, 15.838], [6.486, 4.228, 19.388], [2.099, 5.669, 16.018], [9.934, 4.491, 21.426], [2.163, 7.978, 21.626], [7.407, 4.496, 21.631], [2.159, 4.479, 21.62], [8.93, 7.169, 16.309], [9.893, 2.739, 23.383], [5.938, 7.987, 23.024], [3.275, 2.731, 21.912], [8.218, 2.186, 9.958], [6.002, 7.732, 12.307], [3.832, 2.461, 9.153], [1.36, 2.878, 15.266], [5.737, 4.233, 15.614], [8.081, 1.915, 12.374], [6.097, 8.375, 17.366], [2.788, 3.934, 15.75], [2.93, 3.835, 17.604], [8.723, 9.158, 14.924], [8.33, 6.076, 14.237], [1.717, 9.712, 13.897], [8.149, 7.942, 12.917], [6.741, 3.298, 14.296], [5.123, 7.784, 14.446]]}, "run_times": ["melt and quench of 2 cells with the learned potential PET-MAD, 64 runs (159 atoms): 2,550 to 6,234 s each on 4 vCPUs (AMD EPYC, Intel Xeon).", "r²SCAN relaxation, 128 runs (159 atoms): 99 to 938 s each on 16 vCPUs (AMD EPYC, Intel Xeon).", "HSE06 single point, 4 runs (159 atoms): 542 to 815 s each on 16 vCPUs (AMD EPYC, Intel Xeon)."]}